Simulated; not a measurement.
{"formula": "Ta6MnAl6", "space_group": "R-3m", "property": "altermagnetism and spin splitting", "method": {"name": "r²SCAN", "program": "dft", "known_error": "Its classing of a given order agreed with a second analysis for all 137 antiferromagnets in our tests, so it is as sure as the calculated order and structure."}, "notes": ["The values leave out spin–orbit coupling.", "The remaining notes are on the crystal's structure and ground state.", "r²SCAN can give a metal moments that are too large, or that the real one lacks, and can choose the wrong order."], "caution": "The crystal's structure or ground state is in some doubt; see the notes after the results.", "structure": {"cell": {"a": 5.113, "c": 27.407}, "sites": [["Ta", "6c", 0, 0, 0.1674], ["Ta", "6c", 0, 0, 0.3517], ["Ta", "6c", 0, 0, 0.4546], ["Mn", "3a", 0, 0, 0], ["Al", "18h", 0.1659, 0.8341, 0.7423]], "relaxed_in": "r²SCAN", "starting_structure": "a calculated one, made by putting other elements into a structure from the Materials Project or the Crystallography Open Database and relaxing it with the learned potential PET-OMat"}, "values": {"is_altermagnet": false, "largest_spin_moment_within_a_sphere_μB": 3.0}, "ground_state": {"method": "r²SCAN", "program": "dft", "energy_above_hull_meV_per_atom": 8, "magnetic_order": "antiferromagnetic"}, "notes_on_the_results": {"notes": ["In the calculated order, spins are opposed in 2/3 of the Mn–Mn pairs at 5.11 Å. The real crystal's pattern can be another.", "It isn't an altermagnet, since a translation takes one spin's atoms to the other's, which makes the two spins' bands the same at every k-point. None of the orders that were searched is one.", "The remaining notes are on the crystal's structure and ground state.", "A non-collinear magnetic order, of which none was calculated, is likely to be lower.", "In its magnetic order, a distortion shifts atoms by up to 0.01 Å, which is averaged out in the structure that is given."]}}